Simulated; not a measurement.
{"formula": "As2S3", "space_group": "P2_1/c", "property": "point defect", "of": {"defect": "Cr on As's site", "site": ["As", "4e", 0.3762, 0.179, 0.0129]}, "method": {"name": "r²SCAN+rVV10 supercell at one k-point, searched from several starting structures in PBEsol, corrected for its size, and set against HSE06's band edges", "program": "VASP 6.6.1, with our DFT code for the band edges and the permittivity, and pydefect 0.10.1 for the correction", "known_error": "Twenty-nine levels of Ti to Cu, nearly all in tetrahedral semiconductors, were 0.2 eV from measured ones on average, but both in gaps of over 3.5 eV were 0.8 too high; formation energies were 0.5 eV off for Schottky and Frenkel pairs, nearly all in halides, and a like calculation of neutral oxygen vacancies was 0.8 eV off."}, "notes": ["Charges from +3 to −3 were calculated, in a supercell of 60 atoms whose images lie 9.6 Å apart. There, at one mean-value k-point, away from Γ, VASP relaxed 37 defect structures with PBEsol, and then, with r²SCAN+rVV10, the best at each charge that the defect held. A relaxation stops, often at its first step in the second functional, once it is predicted to gain under 4 meV more in the first or 8 meV in the second, and that gain is counted. One that runs out of steps may have up to 50 meV left. The size correction (after Kumagai and Oba) uses a static permittivity of 5.7 to 12.7 by axis. Of two sites it is on the one that is lowest at a charge of +3, by 0.13 eV in PBEsol. Its other charges were started only there, and on another site its levels may differ.", "Where Cr has a partly filled d or f shell, its levels are less sure, since r²SCAN misplaces such a shell.", "The remaining notes are on the crystal's structure and ground state.", "The gap in r²SCAN+rVV10 is typically 20 to 30% too narrow, by our tests."], "structure": {"cell": {"a": 4.28, "b": 9.634, "c": 12.196, "beta": 110.07}, "sites": [["As", "4e", 0.0992, 0.3075, 0.2342], ["As", "4e", 0.3762, 0.179, 0.0129], ["S", "4e", 0.0569, 0.7061, 0.1224], ["S", "4e", 0.1672, 0.1028, 0.1517], ["S", "4e", 0.3865, 0.6222, 0.9007]], "relaxed_in": "r²SCAN+rVV10", "starting_structure": "a measured one from the Crystallography Open Database"}, "values": {"host_band_gap_eV": 2.72, "stable_charges": [1, 0, -1], "transition_levels": [{"charges": "+1/0", "above_valence_band_eV": 0.41, "below_conduction_band_eV": 2.31}, {"charges": "0/-1", "above_valence_band_eV": 1.97, "below_conduction_band_eV": 0.75}], "formation_energy_with_fermi_level_at_valence_band_top_eV": {"+3": 2.24, "+2": 1.75, "+1": 1.31, "0": 1.72, "-1": 3.69, "-2": 6.42, "-3": 10.07}, "formation_energy_with_fermi_level_in_mid_gap_eV": 1.72, "growth_for_these_energies": {"favours_the_defect": "most", "chemical_potentials_from_elements_at_0_K_eV": {"Cr": -2.33, "As": -0.12}, "in_equilibrium_with": ["solid Cr₂S₃ from the Materials Project"]}, "unpaired_electrons": {"+1": 2, "0": 3, "-1": 4}, "capture_of_a_carrier": {"charge_before": -1, "captures": "hole", "zero_phonon_line_eV": 1.97, "relaxation_energy_eV": 0.42, "mean_phonon_energy_meV": 25, "huang_rhys_factor": 16.6, "classical_barrier_to_nonradiative_capture_eV": 1.41, "emission_peak_if_radiative_eV": 1.55, "emission_width_at_300_K_eV": 0.36}}, "ground_state": {"method": "r²SCAN+rVV10", "program": "our DFT code", "energy_above_hull_meV_per_atom": 0, "magnetic_order": "none"}, "notes_on_the_results": {"notes": ["Aligned by the mean electrostatic potential, HSE06's valence-band top lies 0.35 eV below r²SCAN+rVV10's, and its conduction-band bottom 0.29 eV above r²SCAN+rVV10's, whose gap is 2.09 eV with the supercell's settings. Unless it is said below, a deep level stays put while those edges move, so its depth changes by that edge's shift.", "At a charge of +1, with two unpaired electrons and 82% of the atoms' spin on one Cr, it has 4 S at 2.17 to 2.35 Å, where As had 3 S at 2.25 to 2.30 Å, and lies 0.4 Å off the site, and one S atom has moved 0.8 Å towards the defect's site. At a charge of 0, with three unpaired electrons and 90% of the atoms' spin on one Cr, it has 4 S at 2.24 to 2.50 Å, where As had 3 S at 2.25 to 2.30 Å, and lies 0.3 Å off the site. At a charge of −1, with four unpaired electrons and 93% of the atoms' spin on one Cr, it has 4 S at 2.32 to 2.52 Å, where As had 3 S at 2.25 to 2.30 Å, and lies 0.3 Å off the site.", "At a charge of −1 the defect can capture a hole from the valence-band top, which frees 1.97 eV. The atoms then move, by 4.1 amu^½ Å in mass-weighted distance, and give 0.42 eV to phonons, so the emission peaks at 1.55 eV. Of that relaxation, 0.06 eV is the correction for the cell's size, mostly for the ions' polarisation beyond it. The motion and its forces are only those within the cell. By the forces that set off that motion, the phonons' mean energy is 25 meV, and so the Huang–Rhys factor is 17. That makes the band 0.24 eV wide at half its height in the cold, and 0.36 eV at 300 K. The two states' parabolas cross 1.4 eV up, which is the classical barrier to capture without light. Any error in HSE06's gap passes into these energies. Stiff modes rule the phonons' mean energy, so the Huang–Rhys factor is a lower bound. This isn't the light of a transition within Cr's own d or f shells, which wasn't calculated. In our tests in GaN, this method's emission peaks were 0.15 to 0.9 eV too low.", "At a charge of +2 and −3, where it isn't stable, the last carriers may be the band's own, which only so small a cell holds near the defect. Only the nearest neighbours are listed, so longer bonds may be left out. HSE06 often makes so wide a gap too narrow, by a few tenths of an eV or, in the widest, by over 2 eV, so levels may lie further from one edge or both than is given, and one just inside the true gap may be missed. The edges' error also passes into the formation energies of charged states, and of those with a shallow or localised carrier."]}, "run_times": {"this_property": ["Our DFT code, r²SCAN single point (20 atoms, 20 k-points): 9 s on 4 vCPUs (AMD EPYC).", "Our DFT code, r²SCAN single point (20 atoms, 84 k-points): 10 s on 16 vCPUs (AMD EPYC).", "Our DFT code, r²SCAN single point with band energies, 4 runs (20 atoms): from 6 s (20 k-points, bands at 37 k-points) to 14 s (20 k-points, bands at 72 k-points) on 16 vCPUs (AMD EPYC), summing to 38 s.", "Our DFT code, HSE06 single point with band energies (20 atoms, 24 k-points, bands at 1 k-point): 3.0 min on 16 vCPUs (AMD EPYC).", "Our DFT code, r²SCAN DFPT Γ-point phonons, permittivity and Born charges with their ground state (20 atoms, 45 k-points, 45-point k-mesh for the density and further k-points of its own for the field's response): 2.1 min on 16 vCPUs (AMD EPYC).", "pydefect, finite-size charge corrections, 41 runs: 2 to 4 s each on 4 vCPUs, summing to 97 s.", "Its runs, timed or not, include those on the perfect crystal, and any on an element, but not those behind its hull of competing phases."]}}